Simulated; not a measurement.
{"formula": "BaCuGe2", "space_group": "R-3m", "property": "relaxed structure and formation energy", "method": {"name": "r²SCAN", "program": "dft", "known_error": "On alloys and other crystals with few anions or none in our tests, it missed measured formation enthalpies by 0.05 eV per atom and volumes by 1.5% on average. Its competing phases and elements may have used any of our builds. Put on one zero, their energies agreed within 0.13 meV per atom in nine of ten, but about one magnetic run in fifty ended in another state."}, "notes": ["A learned potential took the relaxation's first steps, and DFT finished it. No distortion of lower symmetry was looked for, except any that an order of spins or orbitals brings, so the crystal may be unstable against one.", "The hull is built from a list of measured and predicted phases of these elements, in the same method. Most of those were relaxed by a learned potential and then loosely by DFT, which in a few left the potential's cell as it was.", "In our tests the cohesive energies of 22 transition metals missed by 0.4 eV per atom on average, and a compound carries its elements' errors in proportion.", "The states at the Fermi level are averaged over about 0.1 eV.", "The formation energy is relative to bcc Ba, fcc Cu and diamond Ge."], "structure": {"cell": {"a": 4.146, "c": 18.453}, "sites": [["Ba", "3a", 0, 0, 0], ["Cu", "3b", 0, 0, 0.5], ["Ge", "6c", 0, 0, 0.2097]], "relaxed_in": "r²SCAN", "before_relaxation": {"source": "a calculated one from the Alexandria database", "space_group": "R-3m", "cell": {"a": 4.213, "c": 18.487}, "sites": [["Ba", "3a", 0, 0, 0], ["Cu", "3b", 0, 0, 0.5], ["Ge", "6c", 0, 0, 0.2096]]}}, "values": {"formation_energy_eV_per_atom": -0.367, "energy_above_hull_meV_per_atom": 106, "cohesive_energy_eV_per_atom": 3.79, "band_gap_eV": 0.0, "states_at_fermi_level_per_eV_per_atom": 0.3, "unenhanced_sommerfeld_coefficient_mJ_per_K2_per_mol_of_atoms": 0.7, "density_g_per_cm3": 6.28, "volume_Å3_per_atom": 22.89, "magnetic_order": "none", "dimensions_of_bonding": 3, "is_polar": false, "nearest_neighbours_Å": {"Cu–Ge": 2.52, "Ba–Ge": 3.31}, "neighbours": {"Ba": "6 Ge at 3.31 Å, 6 Cu at 3.90 Å and 6 Ba at 4.15 Å [2 more Ge at 3.87 Å]", "Cu": "6 Ge at 2.52 Å", "Ge": "3 Cu at 2.52 Å, 3 Ge at 2.87 Å and 3 Ba at 3.31 Å [1 more Ba at 3.87 Å]"}, "lowest_mixture_of_other_formulas": [{"formula": "BaGe2", "space_group": "Pnma", "share_of_atoms": 0.75, "formation_energy_eV_per_atom": -0.631, "structure_is_from": "the Materials Project"}, {"formula": "Cu", "share_of_atoms": 0.25}], "energy_above_that_mixture_meV_per_atom": 106}, "notes_on_the_results": {"notes": ["Another structure of this formula, one built by analogy with a form of BaCuSn₂, in space group Cmcm, lies 53 meV per atom below the crystal. That structure has a formation energy of −0.420 eV per atom and 22.7 Å³ per atom, and is listed with 8 atoms in its primitive cell. On its own mesh of k-points, that structure's gap is zero in r²SCAN.", "No moments survive from a start with parallel spins."]}, "run_times": {"relaxation_and_ground_state": ["The learned potential PET-MAD, first guess at the structure, which DFT may not use (4 atoms): 11 s on 4 vCPUs (AMD EPYC).", "r²SCAN single point, 3 runs (4 atoms): from 4 s (108 k-points, spin-polarised) to 6 s (392 k-points, spin-polarised, light settings) on 4 vCPUs (AMD EPYC), summing to 14 s.", "r²SCAN relaxation (4 atoms, 500 k-points, 5 steps): 8 s on 4 vCPUs (AMD EPYC).", "r²SCAN relaxation (4 atoms, 2,560 k-points, 5 steps): 11 s on 16 vCPUs (Intel Xeon).", "r²SCAN single point with band energies (4 atoms, 500 k-points, bands at 264 k-points): 7 s on 4 vCPUs (AMD EPYC).", "Together these used 5.6 vCPU-minutes."]}}